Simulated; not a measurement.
{"material": "amorphous Ge₃₈S₄₇Te₁₅", "family": "infrared chalcogenide glasses", "design": {"base": "S", "second": "Te", "second_percent": 15, "third": "Ge", "third_percent": 38, "fourth": null, "fourth_percent": 0}, "nominal_atomic_percent": {"Ge": 38.0, "S": 47.0, "Te": 15.0}, "method": "One cell of this glass, which learned potentials quenched from the melt and DFT then relaxed. One cell's values scatter about the glass's. The melts were cooled under a load, which was chosen to bring six trial glasses near their measured densities. So fast a quench leaves more disorder than a real glass has, and the composition may really crystallise or unmix. VASP then calculated the cells in r²SCAN+rVV10 at one k-point, without spin. A cell counts as relaxed if no force is over 0.15 eV/Å. A learned potential proposes how the ions follow a strain or a field, and directions in which it slides are pinned. That can leave one cell's modulus a fifth too high. The moduli are Voigt's averages, an upper bound. Neighbours are counted within 0.4 Å of the sum of their covalent radii but not across four-membered rings, and their means are over the atoms. The mean bond length averages each kind of bond's median. The formation energy is from the elements' crystals and molecules, whose runs had their own cutoff and k-meshes, with no correction. The electrons' responses are plain r²SCAN's. The spectrum is of independent electrons on a finer mesh, with the empty bands raised by HSE06's shift. Tauc's line is fitted where α is 100,000 to 400,000 per cm. The index is at 1550 nm, from that spectrum alone. The index leaves out the defects' absorption, below the Tauc gap or under 0.25 eV in r²SCAN. A nearly gapless cell's index can be a fifth from the others'.", "check_against_measurements": {"summary": "Against measurements on chalcogenide films and glasses, this method's mean error, and its root-mean-square error in a change, were: density 3% low and 4% (32 cases, and 1 with no value); Young's modulus 14% low and 20% (32 cases); index 7% high and 11% (18 cases); dielectric constant κ 4% high and 24% (8 cases, and 2 with no value); Tauc gap 22% low and 29% (27 cases). Over amorphous materials of all sorts, they were 1% high and 2% for 50 bond lengths, and 1% high and 13% for 53 coordination numbers. Between like materials the Tauc gap did no better than predicting no change. There were too few cases to judge dielectric constant κ. No formation energy or thermal conductivity was compared.", "properties": {"density": {"bar": "met", "least_change_taken_as_resolved": "10%"}, "Young's modulus": {"bar": "missed, with an error in a change of 20%, against a bar of 13% and 44% for predicting no change", "least_change_taken_as_resolved": "22%"}, "refractive index": {"bar": "missed, with an error in a change of 11%, against a bar of 3.5% and 22% for predicting no change", "least_change_taken_as_resolved": "13%"}, "mean bond length": {"bar": "missed, with an error in a change of 2.7% among films, against a bar of 2% and 22% for predicting no change", "least_change_taken_as_resolved": "4%"}, "mean coordination number": {"bar": "missed, with an error in a change of 13% (15% among films), against a bar of 10% and 69% for predicting no change", "least_change_taken_as_resolved": "17%"}}, "failed": {"Tauc gap, between like materials": "an error in a change of 29%, against a bar of 9% and 24% for predicting no change"}}, "atoms_in_the_cell": {"Ge": 38, "S": 47, "Te": 15}, "density_g_per_cm3": 3.629, "youngs_modulus_gpa": 19.637, "mean_coordination": 2.76, "mean_bond_length_angstrom": 2.346, "formation_energy_ev_per_atom": -0.174, "static_dielectric_constant": 9.95, "refractive_index": 2.658, "tauc_gap_ev": 1.177, "bulk_modulus_gpa": 13.807, "shear_modulus_gpa": 7.774, "electronic_dielectric_constant": 6.576, "hse06_gap_between_levels_at_gamma_ev": 1.154, "failures": [], "structure_from_the_learned_potential": {"cubic_cell_side_angstrom": 14.009, "positions_angstrom": {"Ge": [[13.514, 10.039, 6.632], [0.382, 2.982, 2.693], [2.276, 13.159, 1.436], [9.314, 2.696, 0.693], [10.096, 7.446, 1.608], [0.589, 7.133, 5.093], [8.066, 10.337, 8.163], [6.493, 10.232, 2.682], [13.274, 11.685, 3.366], [4.601, 4.619, 11.316], [4.019, 13.393, 12.181], [12.264, 0.27, 9.957], [3.901, 2.945, 7.704], [10.022, 1.02, 7.141], [11.244, 9.674, 9.139], [4.658, 10.511, 8.548], [7.005, 4.412, 8.372], [4.297, 1.782, 1.622], [3.242, 4.875, 1.423], [3.958, 6.094, 8.332], [6.059, 3.212, 2.572], [12.295, 6.214, 13.298], [5.25, 1.377, 10.432], [9.022, 7.097, 8.779], [10.155, 0.253, 11.007], [0.053, 12.586, 12.581], [0.751, 3.824, 6.296], [8.855, 1.95, 4.592], [11.434, 8.196, 4.122], [1.576, 6.84, 12.671], [8.072, 10.011, 0.227], [6.129, 9.68, 5.468], [11.408, 0.412, 2.122], [11.499, 6.852, 11.035], [2.947, 11.364, 11.225], [9.618, 13.036, 13.094], [13.645, 5.918, 10.028], [2.627, 10.151, 3.864]], "S": [[11.664, 9.001, 2.027], [5.154, 1.191, 8.189], [5.802, 6.042, 9.832], [2.034, 5.508, 5.609], [0.258, 13.619, 10.602], [8.012, 6.138, 7.119], [4.499, 9.02, 6.848], [10.192, 2.602, 2.954], [6.408, 11.806, 8.102], [8.642, 10.698, 2.26], [13.351, 3.134, 4.685], [5.846, 11.623, 4.305], [9.59, 3.081, 6.372], [9.918, 11.417, 8.681], [5.826, 10.082, 0.548], [2.198, 2.11, 6.529], [6.35, 3.037, 11.299], [7.8, 8.759, 9.699], [11.583, 10.03, 5.429], [6.035, 13.44, 11.185], [1.139, 5.035, 2.155], [1.133, 10.636, 12.298], [12.563, 6.36, 4.631], [3.01, 4.055, 9.416], [1.345, 0.057, 13.658], [11.017, 5.499, 0.985], [1.219, 8.349, 3.383], [4.578, 4.777, 3.222], [10.958, 7.836, 7.922], [8.576, 11.164, 12.406], [11.55, 2.037, 11.251], [9.611, 5.769, 10.49], [8.693, 7.884, 13.941], [1.399, 11.206, 1.922], [5.15, 4.503, 6.718], [3.374, 3.087, 0.075], [9.426, 7.25, 3.738], [7.459, 4.077, 1.16], [6.633, 2.034, 4.36], [8.244, 9.52, 6.11], [11.299, 9.073, 11.273], [3.201, 1.26, 11.31], [13.178, 10.687, 8.723], [13.068, 13.931, 3.675], [5.994, 8.323, 3.698], [0.527, 8.135, 7.063], [9.242, 13.892, 5.361]], "Te": [[8.438, 0.701, 9.172], [1.712, 7.57, 10.174], [3.809, 6.953, 0.005], [2.591, 12.023, 8.744], [12.549, 0.528, 7.412], [4.735, 9.491, 10.978], [13.095, 4.019, 8.305], [11.953, 12.105, 0.047], [8.141, 0.215, 0.813], [12.84, 2.308, 0.798], [2.308, 1.06, 3.288], [13.856, 8.09, 0.098], [1.042, 11.77, 5.51], [4.869, 13.353, 0.795], [0.21, 4.541, 12.321]]}}, "structure_relaxed_by_dft": {"cubic_cell_side_angstrom": 14.141, "positions_angstrom": {"Ge": [[13.566, 10.016, 6.718], [0.64, 2.971, 2.719], [2.582, 12.883, 1.478], [9.569, 2.723, 0.845], [10.217, 7.549, 1.606], [0.593, 7.163, 5.129], [8.117, 10.354, 8.264], [6.542, 10.333, 2.78], [13.178, 12.04, 3.598], [4.498, 4.583, 11.333], [3.711, 13.68, 12.347], [12.347, 0.317, 10.133], [3.916, 2.991, 7.669], [10.068, 0.994, 7.293], [11.289, 9.698, 9.234], [4.678, 10.599, 8.636], [6.956, 4.439, 8.494], [4.429, 1.77, 1.511], [3.357, 4.942, 1.413], [3.949, 6.159, 8.36], [6.147, 3.216, 2.521], [12.434, 6.295, 13.406], [5.11, 1.289, 10.379], [9.045, 7.122, 8.927], [10.225, 0.264, 11.195], [0.1, 12.706, 12.746], [0.82, 3.915, 6.286], [8.997, 2.003, 4.684], [11.591, 8.2, 4.149], [1.598, 6.938, 12.77], [8.155, 10.184, 0.327], [6.161, 9.728, 5.569], [11.71, 0.507, 2.431], [11.606, 6.883, 11.128], [2.92, 11.569, 11.318], [9.835, 13.192, 13.332], [13.8, 6.015, 10.073], [2.34, 10.355, 3.66]], "S": [[11.81, 9.068, 2.065], [5.178, 1.237, 8.117], [5.741, 6.092, 9.947], [2.125, 5.593, 5.605], [0.191, 13.715, 10.743], [8.035, 6.159, 7.267], [4.537, 9.077, 6.958], [10.46, 2.675, 3.141], [6.475, 11.848, 8.176], [8.721, 10.784, 2.394], [13.595, 3.266, 4.647], [5.871, 11.677, 4.44], [9.631, 3.078, 6.552], [9.98, 11.457, 8.779], [5.91, 10.251, 0.644], [2.192, 2.161, 6.536], [6.215, 2.963, 11.272], [7.836, 8.807, 9.837], [11.623, 9.953, 5.559], [5.786, 13.448, 11.016], [1.254, 5.077, 2.144], [1.09, 10.732, 12.323], [12.706, 6.345, 4.621], [2.967, 4.086, 9.368], [1.536, 14.049, 13.836], [11.124, 5.588, 0.943], [1.032, 8.434, 3.409], [4.782, 4.927, 3.135], [10.974, 7.846, 8.036], [8.638, 11.396, 12.656], [11.631, 2.078, 11.407], [9.679, 5.808, 10.641], [8.82, 8.06, 14.086], [0.884, 11.396, 2.011], [5.18, 4.582, 6.737], [3.49, 3.185, 0.046], [9.562, 7.284, 3.733], [7.696, 4.077, 1.237], [6.782, 2.041, 4.329], [8.284, 9.516, 6.212], [11.319, 9.103, 11.373], [3.014, 1.31, 11.138], [13.272, 10.62, 8.841], [13.418, 0.142, 3.971], [6.063, 8.39, 3.776], [0.488, 8.123, 7.125], [9.357, 14.053, 5.436]], "Te": [[8.487, 0.623, 9.347], [1.808, 7.616, 10.24], [3.84, 7.045, 14.096], [2.618, 12.123, 8.784], [12.595, 0.48, 7.578], [4.641, 9.601, 11.077], [13.178, 4.294, 8.205], [12.149, 12.091, 14.141], [8.627, 0.171, 1.178], [13.104, 2.304, 0.902], [2.481, 1.024, 3.204], [13.993, 8.189, 0.064], [0.919, 11.791, 5.62], [5.514, 14.111, 0.038], [0.219, 4.646, 12.412]]}}, "run_times": ["melt and quench on a learned NEP in LAMMPS, and an anneal on PET-MAD-S 1.6, 6 runs (100 atoms): 1,312 to 3,011 s each on 4 vCPUs (AMD EPYC).", "r²SCAN+rVV10 relaxation in VASP, 6 runs (100 atoms): 538 to 2,354 s each on 16 vCPUs (AMD EPYC, Intel Xeon).", "r²SCAN response to a field in VASP, 4 runs (100 atoms): 1,046 to 4,602 s each on 16 vCPUs (AMD EPYC, Intel Xeon).", "r²SCAN+rVV10 force constants in VASP, 4 runs (100 atoms): 538 to 747 s each on 16 vCPUs (AMD EPYC, Intel Xeon).", "r²SCAN+rVV10 elastic constants in VASP, 5 runs (100 atoms): 766 to 1,937 s each on 16 vCPUs (AMD EPYC).", "HSE06 levels in VASP, 4 runs (100 atoms): 136 to 214 s each on 16 vCPUs (AMD EPYC, Intel Xeon).", "r²SCAN optical spectrum in VASP, 4 runs (100 atoms): 323 to 798 s each on 16 vCPUs (AMD EPYC, Intel Xeon).", "r²SCAN+rVV10 elastic constants in VASP, with no result: 985 s on 16 vCPUs (AMD EPYC)."]}